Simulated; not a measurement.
{"formula": "SrGe2", "space_group": "P6_3mc", "property": "Bader charges", "method": {"name": "r²SCAN, with Bader's analysis of the density", "program": "our DFT code", "known_error": "In our tests on over 100 crystals, our DFT code's and VASP's mean charges of an element differed by 0.01 e in the median, and by about 0.3 e at most, in perchlorates, where our DFT code's match a calculation with all the electrons."}, "notes": ["Sites are numbered by element in the order of the structure's list, and are given only where an element's atoms differ by 0.05 e or more.", "A Bader charge is not an oxidation state: in a salt it's usually smaller, and in an alloy it also counts how the atoms share the space.", "Our own script averages the atoms' charges, and gives any maximum of the density on a bond between two like atoms of a non-metal or metalloid to those atoms.", "Electrons between the atoms, as in an electride, count as an atom's unless the density has a maximum there."], "values": {"mean_charges_e": {"Sr": 1.35, "Ge": -0.67}, "charges_of_unlike_sites_e": {"Ge1": -0.57, "Ge2": -0.77}, "mean_basin_volumes_Å3": {"Sr": 20.5, "Ge": 28.8}}, "structure": {"cell": {"a": 4.102, "c": 10.713}, "sites": [["Sr", "2b", "1/3", "2/3", 0], ["Ge", "2a", 0, 0, 0.2139], ["Ge", "2b", "1/3", "2/3", 0.3099]], "relaxed_in": "r²SCAN", "starting_structure": "a calculated one from the Alexandria database"}, "ground_state": {"method": "r²SCAN", "program": "our DFT code", "energy_above_hull_meV_per_atom": 11, "magnetic_order": "none"}, "notes_on_the_results": {"notes": ["The remaining notes are on the crystal's structure and ground state.", "The crystal lies 11 meV per atom above another structure of this formula, a measured one (COD 7221212) in space group P-3m1."]}, "run_times": {"this_property": ["Our DFT code, r²SCAN single point with Bader charges (6 atoms, 720 k-points): 25 s on 4 vCPUs (Intel Xeon)."]}}